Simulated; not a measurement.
{"formula": "ScFeNiSi2", "space_group": "I-4m2", "property": "optical response and colour of a metal", "method": {"name": "r²SCAN", "program": "dft", "known_error": "In our tests on 21 metals, its reflectance near 633 nm missed the measured one by 4 percentage points in the median, but by 19 to 28 in copper, TiN and AuAl₂, and in an earlier test by 38 in VN."}, "notes": ["The spectrum is that of independent particles, without local fields or spin–orbit coupling. The free electrons' damping isn't calculated, but taken as 0.1 eV. The transitions between bands are smeared by 0.1 eV, and their lifetimes, which would smooth peaks and dips, are left out.", "A reflectance is a flat surface's at normal incidence, and the colour is that of its mirror reflection in daylight. They and ε are means over polarisations. The film is free-standing and has that mean ε, and the sunlight is AM1.5G. The sphere is far smaller than the wavelength, and a value for a range is a mean over photon energy.", "These are the figures of the magnetic order that is given, and can change much with that order. The plasma energy and colour can be far off if the moments are false. Its magnetic order, with its orbitals, has less symmetry than the structure, and so adds to any difference between polarisations. Domains, or warmth, would average that part out.", "The lowest plasmon is taken as the first energy at which ε₁ rises through zero with an ε₂ under 2, or under 5 if that zero is sharp. The strongest peak of energy loss can lie far higher. Over 8 eV ε₁ often grazes zero, so the plasmon can be many eV wide, and another zero could have counted. Its energy hasn't been tested against measurement.", "The remaining notes are on the crystal's structure and ground state.", "r²SCAN puts the magnetic metals Cr, Fe and Co too low in energy beside many of their compounds, so one that has been made can seem unstable, most of all where that element is among its competing phases.", "r²SCAN can give a metal moments that are too large, or that the real one lacks, and can choose the wrong order."], "caution": "The crystal's structure or ground state is in some doubt; see the notes after the results.", "values": {"unscreened_plasma_energy_of_free_electrons_eV": 3.02, "polarisation_of_plasmon_and_onset": "along c", "lowest_plasmon_eV": 18.49, "interband_onset_eV": null, "reflectance_percent": {"450 nm": 39, "550 nm": 46, "633 nm": 49, "650 nm": 49}, "permittivity_at_633_nm": {"ε1": -0.61, "ε2": 14}, "interband_ε2": {"0.5 eV": 82, "0.75 eV": 54, "1 eV": 33, "1.25 eV": 23, "1.5 eV": 18, "2 eV": 14, "3 eV": 11, "5 eV": 8.4}, "plasmonic_quality_−ε1/ε2_at_633_nm": 0.04, "colour_CIELAB": {"L*": 73, "a*": 1, "b*": 7, "C*": 7}, "sunlight_absorbed_by_an_opaque_piece_percent": 45, "daylight_through_a_10_nm_film_percent": 34, "width_of_hyperbolic_range_eV": null, "absorption_of_a_small_sphere_in_water_um2_per_um3": {"400 to 700 nm": 18, "700 to 1350 nm": 6.9}, "mean_interband_ε2_from_800_to_2500_nm": 39}, "structure": {"cell": {"a": 3.836, "c": 9.466}, "sites": [["Sc", "2a", 0, 0, 0], ["Fe", "2c", 0, 0.5, 0.25], ["Ni", "2d", 0, 0.5, 0.75], ["Si", "4e", 0, 0, 0.3752]], "relaxed_in": "r²SCAN", "starting_structure": "a calculated one from the Alexandria database"}, "ground_state": {"method": "r²SCAN", "program": "dft", "energy_above_hull_meV_per_atom": 43, "magnetic_order": "antiferromagnetic"}, "notes_on_the_results": {"notes": ["The free electrons' plasma energy is 3.02 eV (2.9 across c and 3.2 along c). The plasmon is given for light polarised along c, where the crystal conducts best. That polarisation's ε₁ first rises through zero at 2.17 eV, but with an ε₂ of 12 that is too damped to count as a plasmon. The lowest zero that is sharp, or has little loss, is the plasmon at 18.49 eV.", "For light polarised along c, the ε₂ of the transitions between bands is already over 1 at 0.3 eV, the lowest energy that is looked at, so no onset is given. A clear window, in which it stays under 1 just above the plasmon, is looked for only where the plasmon lies under 5 eV.", "At 633 nm, by axis, ε is 0.03 + 14i across c and −1.9 + 13i along c. Depending on the polarisation, the reflectance runs from 47 to 50%, a contrast of 3 points.", "The absorption of a small sphere of it in water has no strong, clear peak between 0.5 and 5 eV, but rises to 47 μm² per μm³ by 5 eV. The sphere's plasmon needs ε₁ near −3.5 and a small ε₂.", "From 5.21 eV to 6.13 eV, ε₁ is negative for one polarisation and positive for another, and that is the widest of several such stretches. But to count as hyperbolic it has to be larger in size than ε₂ in both, and no such range is 0.05 eV wide. Within that stretch it comes nearest at 5.36 eV, where ε is 0.97 + 9.4i across c and −0.52 + 8.6i along c.", "The order of its spins splits polarisations that the structure makes alike, so its contrast between polarisations and any hyperbolic range may owe something to that order, and aren't given as values.", "The remaining notes are on the crystal's structure and ground state.", "In its magnetic order, a distortion strains the crystal by up to 0.2%, which is averaged out in the structure that is given."]}, "run_times": {"this_property": ["r²SCAN single point with independent-particle optics (10 atoms, 672 k-points, 336-point k-mesh for the optics, 129 bands, k·p interpolation between the k-points, spin-polarised): 86 s on 16 vCPUs (AMD EPYC)."]}}